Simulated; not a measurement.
{"formula": "LaAlO3", "space_group": "R-3c", "property": "point defect", "of": {"defect": "F on O's site"}, "method": {"name": "r²SCAN supercell at one k-point, searched from several starting structures in PBEsol, corrected for its size, and set against HSE06's band edges", "program": "VASP 6.6.1, with our DFT code for the band edges and the permittivity, and pydefect 0.10.1 for the correction", "known_error": "Twenty donors' levels were 0.15 eV from measured ones on average, but the seven deeper than 0.1 eV were 0.4 off and the worst 1.4; formation energies were 0.5 eV off for Schottky and Frenkel pairs, nearly all in halides, and a like calculation of neutral oxygen vacancies was 0.8 eV off."}, "notes": ["Charges from +1 to −1 were calculated, in a supercell of 80 atoms whose images lie 10.7 Å apart. There, at one mean-value k-point, away from Γ, VASP relaxed ten defect structures with PBEsol, and then, with r²SCAN, the best at each charge that the defect held. A relaxation stops, often at its first step in the second functional, once it is predicted to gain under 4 meV more in the first or 8 meV in the second, and that gain is counted. One that runs out of steps may have up to 50 meV left. The size correction (after Kumagai and Oba) uses a static permittivity of 26 to 29 by axis.", "The remaining notes are on the crystal's structure and ground state.", "The gap in r²SCAN is typically 20 to 30% too narrow, by our tests."], "caution": "Some of these results are doubtful; see the notes after them.", "values": {"host_band_gap_eV": 5.31, "stable_charges": [1, 0], "further_charges_may_be_stable": true, "transition_levels": [{"charges": "+1/0", "above_valence_band_eV": null, "below_conduction_band_eV": null}], "formation_energy_with_fermi_level_at_valence_band_top_eV": {"+1": -3.55, "0": null}, "formation_energy_with_fermi_level_in_mid_gap_eV": -0.89, "growth_for_these_energies": {"favours_the_defect": "most", "chemical_potentials_from_elements_at_0_K_eV": {"F": -5.46, "O": -5.45}, "in_equilibrium_with": ["solid Al₂O₃ from the Materials Project", "solid LaAl₃ from the Materials Project", "solid LaF₃ from the Materials Project"]}, "unpaired_electrons": {"+1": 0, "0": 1}}, "structure": {"cell": {"a": 5.368, "c": 13.11}, "sites": [["La", "6a", 0, 0, 0.25], ["Al", "6b", 0, 0, 0], ["O", "18e", 0.4704, 0, 0.25]], "relaxed_in": "r²SCAN", "starting_structure": "a measured one from the Crystallography Open Database"}, "ground_state": {"method": "r²SCAN", "program": "our DFT code", "energy_above_hull_meV_per_atom": 0, "magnetic_order": "none"}, "notes_on_the_results": {"notes": ["Aligned by the mean electrostatic potential, HSE06's valence-band top lies 0.78 eV below r²SCAN's, and its conduction-band bottom 0.15 eV above r²SCAN's, whose gap is 4.38 eV with the supercell's settings. Unless it is said below, a deep level stays put while those edges move, so its depth changes by that edge's shift.", "With r²SCAN, VASP also ran the states that are stable or nearly so in a larger supercell, of 200 atoms whose images lie 14.2 Å apart, but at a charge of 0, a carrier that was held in the first cell didn't stay localised there. So they all keep the first cell's energies, of which that state's is less sure than usual.", "It isn't known whether the defect can turn negative.", "At a charge of +1, it has 2 Al at 2.01 Å and 4 La at 2.61 to 2.90 Å, where O had 2 Al at 1.90 Å and 4 La at 2.53 to 2.84 Å. At a charge of 0 the defect has the localised electron. 90% of its orbital is on one La. The La's 11 bonds to O, of 2.49 to 2.87 Å, change by between −0.04 and +0.13 Å, and its bond to F, of 2.61 Å, lengthens by 0.02 Å.", "Much of the conduction-band bottom lies on La, whose 4f levels r²SCAN misplaces, so the defect's levels are less sure than usual. At a charge of −1 the extra electrons spread widely from each of the search's usual starting structures that settled in PBEsol, whose conduction band lies too low. So three distorted starting structures were relaxed again at a k-point where that band lies 0.27 eV higher. None gave a settled structure with those electrons localised in the gap. A DX centre isn't ruled out.", "These further numbers aren't settled. The distortion that traps the electron costs 0.69 eV, so that its light would peak at 4.49 eV.", "At a charge of 0 the electron settles on La, whose empty 4f levels r²SCAN puts too low, so that charge's energy and levels aren't settled.", "These numbers aren't settled, and are only for information. With the Fermi level at the valence-band top, the formation energy came out at 1.62 eV at a charge of 0. A localised carrier's energy is from an orbital of the distorted cell without it, and moves with its band edge from r²SCAN to HSE06. Counted from the valence-band top, the runs put the level (+1/0) at 5.17 eV.", "F₂ and O₂ are taken as no richer than at 1000 K and 1 bar, and all else is at 0 K. With the Fermi level less than 3.55 eV above the valence-band top its energy is below zero, so it would form until it had pushed the Fermi level back.", "Only the nearest neighbours are listed, so longer bonds may be left out. HSE06 often makes so wide a gap too narrow, by a few tenths of an eV or, in the widest, by over 2 eV, so levels may lie further from one edge or both than is given, and one just inside the true gap may be missed. The edges' error also passes into the formation energies of charged states, and of those with a shallow or localised carrier."]}, "run_times": {"this_property": ["Our DFT code, r²SCAN single point (10 atoms, 108 k-points): 4 s on 4 vCPUs (AMD EPYC).", "Our DFT code, HSE06 single point with band energies (10 atoms, 4×4×4 k-mesh, bands at 1 k-point): 13 s on 16 vCPUs (AMD EPYC).", "Our DFT code, r²SCAN single point with band energies (10 atoms, 6×6×6 k-mesh, bands at 4 k-points): 5 s on 4 vCPUs (AMD EPYC).", "Our DFT code, r²SCAN DFPT Γ-point phonons, permittivity and Born charges with their ground state (10 atoms, 108 k-points, further k-points of its own for the field's response): 20 s on 16 vCPUs (Intel Xeon).", "pydefect, finite-size charge corrections, 19 runs: 2 to 4 s each on 4 vCPUs, summing to 51 s.", "Its runs, timed or not, include those on the perfect crystal, and any on an element, but not those behind its hull of competing phases."]}}